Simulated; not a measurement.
{"formula": "GaAlN2", "space_group": "Pmc2_1", "property": "core-level shift in X-ray photoemission", "of": {"line": "Al 2p", "reference": "aluminium, in space group 225"}, "method": {"name": "r²SCAN without spin–orbit coupling, with a core electron taken out of one atom in a supercell of 64 atoms, and the valence electrons relaxed (ΔSCF). Our own script subtracts the reference crystal's result", "program": "VASP 6.6.1, with our DFT code and pydefect 0.10.1 for a charged supercell's images", "known_error": "In our tests on 31 lines of mostly covalent crystals with a gap and no oxygen or halogen, it missed the measured shifts by 0.3 eV on average, usually too high, and by about 0.9 in diamond, AlN and ZnS, while in ionic oxides most shifts were about 1 eV too high."}, "notes": ["The hole leaves the supercell charged. The screening part includes a correction of +0.49 eV for its periodic images, with the electrons' permittivity of 4.7 to 4.9 that our DFT code gives in r²SCAN.", "Counted from the valence band's top, as the known error's measurements of such crystals are too, a shift tells as much of that top as of the atom's charge. Counted from the Fermi level, as most spectra are, the line would lie higher by up to that top's real distance from the conduction band. The top is r²SCAN's, whose error differs between kinds of state, so a small shift between two crystals with unlike tops may be the functional's.", "A positive shift is a higher binding energy than the reference's. The initial-state part is from the level's depth in the ground state, and the screening part is positive where the hole is screened less well than in the reference. Satellites, vibrations and surfaces are left out.", "The level's depth is from the crystal's own cell, and the screening part from two runs of the supercell with the same settings, with the hole and without. There the hole's atom is a species of its own, and the others may have softer PAW files.", "The reference was calculated at its measured structure.", "The remaining notes are on the crystal's structure and ground state.", "The gap in r²SCAN is typically 20 to 30% too narrow, by our tests."], "structure": {"cell": {"a": 3.145, "b": 5.438, "c": 5.093}, "sites": [["Ga", "2a", 0, 0.1683, 0], ["Al", "2b", 0.5, 0.3342, 0.4995], ["N", "2a", 0, 0.1734, 0.385], ["N", "2b", 0.5, 0.3404, 0.8712]], "relaxed_in": "r²SCAN", "starting_structure": "an ordered model of a disordered alloy, made by putting other elements into a structure from the Materials Project or the Crystallography Open Database and relaxing it with the learned potential PET-OMat"}, "values": {"binding_energy_from_the_valence_band_top_eV": 71.46, "binding_energy_shift_eV": -1.24, "initial_state_part_eV": -3.01, "screening_part_eV": 1.77, "counted_from": "the valence band's top", "reference_counted_from": "the Fermi level"}, "ground_state": {"method": "r²SCAN", "program": "our DFT code", "energy_above_hull_meV_per_atom": 3, "magnetic_order": "none"}, "run_times": {"this_property": ["Our DFT code, r²SCAN DFPT permittivity and Born charges with their ground state (8 atoms, 108 k-points, further k-points of its own for the field's response): 13 s on 4 vCPUs (AMD EPYC).", "pydefect, image-charge correction: 3 s on 4 vCPUs (AMD EPYC).", "Its runs, timed or not, include those on its reference."]}}